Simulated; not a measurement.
{"formula": "Fe5Ni6Ir", "space_group": "Immm", "property": "orbital make-up of the electronic states", "method": {"name": "r²SCAN, with Löwdin's projections of the states", "program": "our DFT code", "known_error": "In our tests on 61 crystals, our DFT code and VASP agreed within 0.05 eV on a centre and 1 point on a share nine times in ten, but another choice of orbitals often changes a share by 10 to 60% of itself, and typically moves a centre by 0.1 eV, or by 0.3 for an early metal's d and 0.7 for a metal's p."}, "notes": ["Our DFT code projects the states on free atoms' orbitals, made orthogonal by Löwdin's method, and our own script averages over energy, so counts and shares are approximate.", "A shell's centre is the mean energy of the middle 80% of its filled states, over all its element's atoms, and its marks are the means around their 10% and 90% points. Its count includes its share of the bonds, so a formally empty shell has one too.", "Energies are from the Fermi level, and states are counted down to −12 eV. A shell may have gaps between its marks, so its centre is a mean and needn't be a level. Weight in a distant band can pull a mark far out, and the centre too.", "Densities of states are of both spins, and are converged to about 5%, except beside narrow peaks and in dips. Those at the Fermi level are averaged over about 0.1 eV, so beside a steep edge they take in its tail.", "The rest of the states lies in shells that aren't named, such as most elements' outer s, or in no orbital, as between the atoms. Most metals' empty p shells aren't projected on, so their neighbours' counts and shares take in part of that weight.", "These states are calculated without spin–orbit coupling, which would split Ir 5d.", "The remaining notes are on the crystal's structure and ground state.", "r²SCAN puts the magnetic metals Cr, Fe and Co too low in energy beside many of their compounds, so one that has been made can seem unstable, most of all where that element is among its competing phases.", "The magnetic orders were compared without spin–orbit coupling, which is strong on Ir, and can change which is lowest.", "r²SCAN can give a metal moments that are too large, or that the real one lacks, and can choose the wrong order."], "structure": {"cell": {"a": 3.582, "b": 7.19, "c": 10.68}, "sites": [["Fe", "2a", 0, 0, 0], ["Fe", "4i", 0, 0, 0.331], ["Fe", "4j", 0.5, 0, 0.1642], ["Ni", "4h", 0, 0.2539, 0.5], ["Ni", "8l", 0, 0.2474, 0.1673], ["Ir", "2d", 0.5, 0, 0.5]], "relaxed_in": "r²SCAN", "starting_structure": "a calculated one from the Alexandria database"}, "values": {"filled_shells": {"Fe 3d": {"electrons_per_atom": 6.7, "centre_eV": -3.11, "lower_mark_eV": -5.1, "upper_mark_eV": -0.9}, "Ni 3d": {"electrons_per_atom": 8.8, "centre_eV": -2.33, "lower_mark_eV": -4.3, "upper_mark_eV": -0.9}, "Ir 5d": {"electrons_per_atom": 8.2, "centre_eV": -3.46, "lower_mark_eV": -5.7, "upper_mark_eV": -0.7}}, "states_at_the_fermi_level_per_eV_per_atom": 0.59, "mean_states_per_eV_per_atom_in_ranges_from_the_fermi_level": {"−1.5 to 0 eV": 1.34, "−0.3 to 0 eV": 0.6, "0 to 0.3 eV": 0.49, "0 to 1.5 eV": 0.75}, "shares_at_the_fermi_level_percent": {"Fe 3d": 40, "Ni 3d": 35, "Ir 5d": 9, "the rest": 17}, "states_at_the_fermi_level_per_eV_per_atom_of_its_element": {"Fe 3d": 0.56, "Ni 3d": 0.41, "Ir 5d": 0.65}}, "ground_state": {"method": "r²SCAN", "program": "our DFT code", "energy_above_hull_meV_per_atom": 32, "magnetic_order": "ferromagnetic"}, "notes_on_the_results": {"notes": ["Within 1.5 eV of the Fermi level the density of states, per eV and atom and averaged over about 0.1 eV, is highest (2.69) at −1.45 eV. Within 1.5 eV of the Fermi level it is lowest (0.46) at +0.20 eV."]}, "run_times": {"this_property": ["Our DFT code, r²SCAN single point with density of states (12 atoms, 11×11×11 k-mesh, 20×20×20 k-mesh for the density of states, spin-polarised): 5.6 min on 16 vCPUs (Intel Xeon)."]}}